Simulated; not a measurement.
{"formula": "CrSbBr6", "space_group": "C2", "property": "relaxed structure and formation energy", "method": {"name": "r²SCAN+U+rVV10 (U = 1 eV on Cr)", "program": "dft", "known_error": "On oxides and halides with a U in our tests, it missed measured formation enthalpies by 0.03 eV per atom and volumes by 2% on average. Its competing phases and elements may have used any of our builds. Put on one zero, their energies agreed within 0.13 meV per atom in nine of ten, but about one magnetic run in fifty ended in another state."}, "notes": ["A learned potential took the relaxation's first steps, and DFT finished it. No distortion of lower symmetry was looked for, except any that an order of spins or orbitals brings, so the crystal may be unstable against one.", "The values with spin–orbit coupling rest on a further run, with no atom moved and the spins started along c. All the others leave it out.", "The hull is built from a list of measured and predicted phases of these elements, in the same method. Most of those were relaxed by a learned potential and then loosely by DFT, which in a few left the potential's cell as it was.", "The energies of the metals with a U, and of O₂, F₂ and Cl₂, each have a shift that is fitted to measured formation enthalpies.", "A label such as Br1 counts that element's sites, in the structure's order.", "Through its 6 Br, Cr shares edges with 3 Sb. Through its 6 Br, Sb shares edges with 3 Cr.", "Our list of phases has no other structure of this formula, so none was compared.", "Its gap is called direct or indirect in the zone of the magnetic cell, which is twice as large as the crystal's primitive cell and folds its bands.", "In our tests on five chlorides and bromides, the gap in r²SCAN with a U was up to 1.5 eV too narrow.", "r²SCAN+U+rVV10 can choose the wrong magnetic order, or give one to a crystal that really has none."], "values": {"formation_energy_eV_per_atom": -0.803, "energy_above_hull_meV_per_atom": 27, "band_gap_eV": 1.5, "gap_is_direct": false, "least_direct_gap_eV": 1.57, "density_g_per_cm3": 4.46, "volume_Å3_per_atom": 30.37, "magnetic_order": "antiferromagnetic", "kind_of_order_is_decided_in_this_method": true, "net_moment_μB_per_formula_unit": 0.0, "formation_energy_with_spin_orbit_eV_per_atom": -0.796, "band_gap_with_spin_orbit_eV": 1.45, "dimensions_of_bonding": 2, "is_polar": true, "nearest_neighbours_Å": {"Cr–Br": 2.52, "Sb–Br": 2.79}, "neighbours": {"Cr": "6 Br (2 at 2.52 and 4 at 2.53 Å) [CrBr₆ octahedron]", "Sb": "6 Br (2 at 2.79 and 4 at 2.81 Å) [SbBr₆ octahedron, angles 81 to 95°]", "Br1": "1 Cr at 2.52 Å and 1 Sb at 2.79 Å (Cr–Br–Sb 94°)", "Br2": "1 Cr at 2.53 Å and 1 Sb at 2.81 Å (Cr–Br–Sb 93°)", "Br3": "1 Cr at 2.53 Å and 1 Sb at 2.81 Å (Cr–Br–Sb 93°)"}, "shortest_distances_of_other_pairs_Å": {"Cr–Sb": 3.88}, "lowest_mixture_of_other_formulas": [{"formula": "CrBr3", "space_group": "R-3", "share_of_atoms": 0.5, "formation_energy_eV_per_atom": -0.996, "structure_is_from": "the Materials Project"}, {"formula": "SbBr3", "space_group": "Pnma", "share_of_atoms": 0.5, "formation_energy_eV_per_atom": -0.663, "structure_is_from": "the Materials Project"}], "energy_above_that_mixture_meV_per_atom": 27}, "structure": {"cell": {"a": 6.717, "b": 11.675, "c": 6.579, "beta": 109.64}, "sites": [["Cr", "2a", 0, 0, 0], ["Sb", "2a", 0, 0.3327, 0], ["Br", "4c", 0.2265, 1.0016, 0.7625], ["Br", "4c", 0.2311, 0.1497, 0.2466], ["Br", "4c", 0.2286, 0.8483, 0.2436]], "relaxed_in": "r²SCAN+U+rVV10 (U = 1 eV on Cr)", "before_relaxation": {"source": "a calculated one from the Open Quantum Materials Database", "space_group": "C2", "cell": {"a": 6.833, "b": 11.86, "c": 6.895, "beta": 109.95}, "sites": [["Cr", "2a", 0, 0, 0], ["Sb", "2a", 0, 0.3329, 0], ["Br", "4c", 0.219, 0.9972, 0.7711], ["Br", "4c", 0.2229, 0.1492, 0.2332], ["Br", "4c", 0.2326, 0.8535, 0.2324]]}}, "notes_on_the_results": {"notes": ["The strongest bonds, judged by their lengths, form layers, and the shortest contact between those is Br–Br at 3.76 Å.", "The formation energy is relative to Cr's fitted energy, rhombohedral Sb and solid Br₂.", "Occupations of the d shells' natural orbitals, out of 1 for each spin, with U = 1 eV on Cr: Cr, majority 0.99 × 3, 0.42 × 2 and minority 0.26, 0.25, 0.08 × 3."]}, "run_times": {"relaxation_and_ground_state": ["The learned potential PET-OMat, first guess at the structure, which DFT may not use (8 atoms): 17 s on 4 vCPUs (AMD EPYC).", "r²SCAN+U+rVV10 single point, 10 runs: from 10 s (8 atoms, 3×3×3 k-mesh, light settings) to 24 s (8 atoms, 40 k-points, spin-polarised) on 4 vCPUs (Intel Xeon), summing to 2.8 min.", "r²SCAN+U+rVV10 single point, 2 runs (16 atoms, 18 k-points, spin-polarised, light settings): 14 to 19 s each on 16 vCPUs (Intel Xeon).", "r²SCAN+U+rVV10 relaxation, 5 runs (spin-polarised): from 12 s (8 atoms, 36 k-points, 2 steps) to 42 s (16 atoms, 96 k-points, 2 steps) on 16 vCPUs (Intel Xeon), summing to 2.5 min.", "r²SCAN+U+rVV10 single point with band energies, 4 runs (16 atoms, spin-polarised): from 19 s (18 k-points, bands at 14 k-points) to 84 s (96 k-points, bands at 104 k-points) on 16 vCPUs (Intel Xeon), summing to 3.8 min.", "r²SCAN+U+rVV10+SOC single point with band energies (16 atoms, 18 k-points, bands at 14 k-points): 1.8 min on 16 vCPUs (Intel Xeon).", "Together these used 2.5 vCPU-hours."]}}